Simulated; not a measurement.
{"formula": "Ba2Al3Si", "space_group": "Pmm2", "property": "optical response and colour of a metal", "method": {"name": "r²SCAN", "program": "dft", "known_error": "In our tests on 21 metals, its reflectance near 633 nm missed the measured one by 4 percentage points in the median, but by 19 to 28 in copper, TiN and AuAl₂, and in an earlier test by 38 in VN."}, "notes": ["The spectrum is that of independent particles, without local fields or spin–orbit coupling. The free electrons' damping isn't calculated, but taken as 0.1 eV. The transitions between bands are smeared by 0.1 eV, and their lifetimes, which would smooth peaks and dips, are left out.", "A reflectance is a flat surface's at normal incidence, and the colour is that of its mirror reflection in daylight. They and ε are means over polarisations. The film is free-standing and has that mean ε, and the sunlight is AM1.5G. The sphere is far smaller than the wavelength, and a value for a range is a mean over photon energy. The dip is the lowest clear local minimum from 390 to 750 nm, and its place is only rough.", "The lowest plasmon is taken as the first energy at which ε₁ rises through zero with an ε₂ under 2, or under 5 if that zero is sharp. The strongest peak of energy loss can lie far higher. Over 8 eV ε₁ often grazes zero, so the plasmon can be many eV wide, and another zero could have counted. Its energy hasn't been tested against measurement."], "values": {"unscreened_plasma_energy_of_free_electrons_eV": 2.48, "least_unscreened_plasma_energy_over_polarisations_eV": 2.12, "polarisation_of_plasmon_and_onset": "along a", "lowest_plasmon_eV": 10.7, "interband_onset_eV": null, "reflectance_percent": {"450 nm": 44, "550 nm": 38, "633 nm": 40, "650 nm": 41}, "permittivity_at_633_nm": {"ε1": 6.4, "ε2": 13}, "dip_in_reflectance": {"wavelength_nm": 570, "reflectance_percent": 38}, "interband_ε2": {"0.5 eV": 7.8, "0.75 eV": 8.1, "1 eV": 10, "1.25 eV": 13, "1.5 eV": 12, "2 eV": 13, "3 eV": 14, "5 eV": 7.6}, "colour_CIELAB": {"L*": 69, "a*": 3, "b*": -6, "C*": 7}, "sunlight_absorbed_by_an_opaque_piece_percent": 59, "daylight_through_a_10_nm_film_percent": 35, "width_of_hyperbolic_range_eV": 0.0, "absorption_of_a_small_sphere_in_water_um2_per_um3": {"400 to 700 nm": 12, "700 to 1350 nm": 5.7}, "mean_interband_ε2_from_800_to_2500_nm": 10}, "structure": {"cell": {"a": 4.456, "b": 5.198, "c": 7.716}, "sites": [["Ba", "1a", 0, 0, 0], ["Ba", "1c", 0.5, 0, 0.4884], ["Al", "1b", 0, 0.5, 0.3235], ["Al", "1b", 0, 0.5, 0.6637], ["Al", "1d", 0.5, 0.5, 0.8331], ["Si", "1d", 0.5, 0.5, 0.1587]], "relaxed_in": "r²SCAN", "starting_structure": "a calculated one from the Alexandria database"}, "ground_state": {"method": "r²SCAN", "program": "dft", "energy_above_hull_meV_per_atom": 15, "magnetic_order": "none"}, "notes_on_the_results": {"notes": ["The free electrons' plasma energy is 2.48 eV (2.7 along a, 2.1 along b and 2.6 along c). The plasmon is given for light polarised along a, where the crystal conducts best. That polarisation's ε₁ first rises through zero at 0.67 eV, but with an ε₂ of 11 that is too damped to count as a plasmon. The lowest zero that is sharp, or has little loss, is the plasmon at 10.70 eV.", "Up to 8 eV, the mean ε₂ of the transitions between bands has local peaks of 14 at 1.3 eV and 16 at 2.8 eV. For light polarised along a, the ε₂ of the transitions between bands is already over 1 at 0.3 eV, the lowest energy that is looked at, so no onset is given. A clear window, in which it stays under 1 just above the plasmon, is looked for only where the plasmon lies under 5 eV.", "At 633 nm, by axis, ε is 7.7 + 17i along a, 6.9 + 6.4i along b and 4.6 + 15i along c. Depending on the polarisation, it reflects 47% along a, 29% along b and 45% along c, a contrast of 18 points.", "The absorption of a small sphere of it in water has no strong, clear peak between 0.5 and 5 eV, but rises to 83 μm² per μm³ by 5 eV. The sphere's plasmon needs ε₁ near −3.5 and a small ε₂.", "From 2.80 eV to 4.85 eV, ε₁ is negative for one polarisation and positive for another, and that is the widest of several such stretches. But to count as hyperbolic it has to be larger in size than ε₂ in both, and no such range is 0.05 eV wide. Within that stretch it comes nearest at 3.95 eV, where ε is −4.7 + 9.6i along a, 6.2 + 11i along b and −4.9 + 8.8i along c."]}, "run_times": {"this_property": ["r²SCAN single point with independent-particle optics (6 atoms, 336 k-points, 168-point k-mesh for the optics, 77 bands, k·p interpolation between the k-points): 65 s on 4 vCPUs (AMD EPYC)."]}}